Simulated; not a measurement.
{"formula": "Ir2ZnSi", "space_group": "Cmcm", "property": "Bader charges", "method": {"name": "r²SCAN, with Bader's analysis of the density", "program": "our DFT code", "known_error": "In our tests on over 100 crystals, our DFT code's and VASP's mean charges of an element differed by 0.01 e in the median, and by about 0.3 e at most, in perchlorates, where our DFT code's match a calculation with all the electrons."}, "notes": ["A Bader charge is not an oxidation state: in a salt it's usually smaller, and in an alloy it also counts how the atoms share the space.", "Our own script averages the atoms' charges, and gives any maximum of the density on a bond between two like atoms of a non-metal or metalloid to those atoms.", "Electrons between the atoms, as in an electride, count as an atom's unless the density has a maximum there.", "The values leave out spin–orbit coupling."], "caution": "The crystal's structure or ground state is in some doubt; see the notes after the results.", "values": {"mean_charges_e": {"Ir": -1.07, "Zn": 0.62, "Si": 1.51}, "mean_basin_volumes_Å3": {"Ir": 18.3, "Zn": 10.2, "Si": 7.9}}, "structure": {"cell": {"a": 2.908, "b": 10.643, "c": 7.085}, "sites": [["Ir", "8f", 0, 0.1317, 0.025], ["Zn", "4c", 0, 0.4776, 0.25], ["Si", "4c", 0, 0.7383, 0.25]], "relaxed_in": "r²SCAN", "starting_structure": "a calculated one from the Alexandria database"}, "ground_state": {"method": "r²SCAN", "program": "our DFT code", "energy_above_hull_meV_per_atom": 84, "magnetic_order": "none"}, "repeats": [{"of": "Bader's analysis", "report": ["The program critic2 divided VASP's r²SCAN density of our DFT code's structure among the atoms by Bader's method.", "Bader charges, in e, as each element's mean: Ir −1.06, Zn +0.62 and Si +1.49."]}], "notes_on_the_results": {"notes": ["The remaining notes are on the crystal's structure and ground state.", "Another structure of this formula, one from Alexandria in space group P4/mmm, lies 40 meV per atom below the crystal."]}, "run_times": {"this_property": ["Our DFT code, r²SCAN single point with Bader charges (8 atoms, 864 k-points): 41 s on 4 vCPUs (Intel Xeon)."]}}